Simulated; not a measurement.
{"formula": "BaSr2PtO6", "space_group": "P2_1/c", "property": "electric field gradients and quadrupole couplings", "method": {"name": "r²SCAN", "program": "dft", "known_error": "In our tests on 74 crystals, none a known magnet or with a U, 83 quadrupole couplings lay typically 10% from the measured ones, but small ones can be far off, and in four salts with nearly degenerate d orbitals Fe's Mössbauer splittings were mostly 1.6 to 3 times too large."}, "notes": ["The gradients are for atoms at rest. Vzz is the tensor's principal value of largest size. A coupling is the size of eQVzz/h, for the isotope's tabulated quadrupole moment Q (Stone, IAEA, INDC(NDS)-0833, 2021). A site's number counts its element's sites in the structure's order.", "Spin–orbit coupling is left out, which can move the gradients at and beside Pt. In our tests it moved some heavy elements' by next to nothing, and Bi's in Bi₂Se₃ by over half.", "The gradients are those of the magnetic state, whose order, uneven filling of the orbitals or slight distortion can give a site a gradient or an asymmetry that the structure's symmetry forbids. Where it makes a site's atoms differ, the largest is given. An NQR line leaves out the hyperfine field of that order, which would split it.", "The remaining notes are on the crystal's structure and ground state.", "Without a U, r²SCAN can turn an insulating oxide or halide with moments into a metal.", "The magnetic orders were compared without spin–orbit coupling, which is strong on Pt, and can change which is lowest.", "r²SCAN can give a metal moments that are too large, or that the real one lacks, and can choose the wrong order."], "caution": "Some of these results are doubtful; see the notes after them.", "structure": {"cell": {"a": 5.852, "b": 6.317, "c": 10.254, "beta": 124.08}, "sites": [["Ba", "2a", 0, 0, 0], ["Sr", "4e", 0.2206, 0.0502, 0.7352], ["Pt", "2d", 0.5, 0, 0.5], ["O", "4e", 0.1855, 0.1632, 0.4631], ["O", "4e", 0.2622, 0.7488, 0.414], ["O", "4e", 0.4046, 0.0779, 0.2895]], "relaxed_in": "r²SCAN", "starting_structure": "a calculated one from the Alexandria database"}, "values": {"sites": {"Ba": {"Vzz_1e21_V_per_m2": -12.7, "asymmetry": 0.4, "isotope": "137Ba", "quadrupole_coupling_size_MHz": 72.6, "highest_NQR_line_MHz": 37.2}, "Sr": {"Vzz_1e21_V_per_m2": -6.0, "asymmetry": 0.98, "isotope": "87Sr", "quadrupole_coupling_size_MHz": 44.3, "highest_NQR_line_MHz": 6.76}, "Pt": {"Vzz_1e21_V_per_m2": null}, "O1": {"Vzz_1e21_V_per_m2": 9.34, "asymmetry": 0.1, "Vzz_axis": "towards a neighbouring Pt", "isotope": "17O", "quadrupole_coupling_size_MHz": 5.78, "highest_NQR_line_MHz": 1.73}, "O2": {"Vzz_1e21_V_per_m2": 9.85, "asymmetry": 0.11, "Vzz_axis": "towards a neighbouring Pt", "isotope": "17O", "quadrupole_coupling_size_MHz": 6.1, "highest_NQR_line_MHz": 1.82}, "O3": {"Vzz_1e21_V_per_m2": 10.6, "asymmetry": 0.11, "Vzz_axis": "towards a neighbouring Pt", "isotope": "17O", "quadrupole_coupling_size_MHz": 6.56, "highest_NQR_line_MHz": 1.96}}}, "ground_state": {"method": "r²SCAN", "program": "dft", "energy_above_hull_meV_per_atom": 110, "magnetic_order": "ferromagnetic"}, "notes_on_the_results": {"notes": ["In 10²¹ V/m², Vzz comes out as +12.2 (asymmetry 0.40) at Pt. That isn't given as a value, since it's what is left of large parts that cancel, on which our codes have disagreed.", "By Löwdin's projections, O1's p orbital along the axis of Vzz holds 1.49 electrons, and the two across it 1.70 each on average; O2's p orbital along the axis of Vzz holds 1.48 electrons, and the two across it 1.70 each on average; O3's p orbital along the axis of Vzz holds 1.48 electrons, and the two across it 1.72 each on average. These counts move charge from anions to cations, so they compare only between sites with like neighbours, and to about 0.03 electron. In our tests such counts followed large changes of a gradient, but not always those of about 10%.", "At Ba and Sr, a coarser mesh of k-points may change the gradient by up to a quarter, or by 0.04 × 10²¹ V/m² where it is small.", "Where the asymmetry is near 1, Vzz's sign and axis say little.", "The remaining notes are on the crystal's structure and ground state.", "Spin–orbit coupling takes the ground state's density of states at the Fermi level from 0.46 to 0.23 per eV per atom.", "By the formula's charges, its Pt has four 5d electrons, and in an octahedron spin–orbit coupling usually leaves such an ion with no moment (J = 0). So the real crystal may well have no moments on Pt, and no order of them. In our tests K₂OsBr₆ and Ba₂YIrO₆ kept their moments even with the coupling, though both are really non-magnetic (Warzanowski et al., doi:10.1103/PhysRevB.108.125120, 2023; and Hammerath et al., arXiv:1707.06027, 2017)."]}, "run_times": {"this_property": ["r²SCAN single point with electric field gradients, 2 runs (20 atoms, spin-polarised): 62 s (280 k-points) and 2.5 min (640 k-points) on 16 vCPUs (AMD EPYC).", "r²SCAN single point (20 atoms, 320 k-points, spin-polarised): 87 s on 16 vCPUs (AMD EPYC).", "Together these used 80 vCPU-minutes."]}}